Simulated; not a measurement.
{"subject": "A step of wet etching: the Si–O bond of SiF₃–OSiH₃, attacked in water by water, helped by NH₄⁺, with 3 further water molecules", "context": "The cluster is a free molecule that stands for one site of SiO₂, with no lattice to hold it. The etchant is met in ammonium salts. Clusters and etchants are crossed systematically, so this needn't be a workable etch, and one step's rate isn't a film's etch rate.", "cluster_smiles": "F[Si:1](F)(F)[O:2][SiH3]", "etchant_smiles": "[OH2:3].[NH4+]", "numbered_atoms": "1 is the centre, 2 leaves it, and 3 or an atom like it attacks. Protons on N, O, S and halogens are free to move, so the names are of the starting forms.", "total_charge": 1, "method": {"search": "A learned potential (OrbMol-v2), with a correction for the solvent that we fitted to DFT, searched at random for the complexes, intermediates and saddles, with protons passing directly or by way of the other molecules. It kept only paths on which the named etchant breaks the named bond, though a water may bind the centre too, and which leave the cluster's other bonds whole. So an attack by another of the molecules, on another bond or on a capping group may be faster. Most of that search ran on a quicker network that we taught to copy the potential, which then refined the lowest. All structures are closed shells, so no path by way of radicals, or of the solid's own electrons and holes, was searched.", "structures_and_vibrations": "B3LYP-D4 in PySCF, in a C-PCM continuum of water with SMD's radii (but at least 2 Å for metals), then converged the lowest candidates, followed each saddle downhill to both its ends by relaxations in short steps, and gave the vibrations, by differences of its forces. Its basis is def2-SVP on H to F, and def2-TZVP on heavier atoms without the main groups' f functions, with diffuse functions on N, chalcogens and halogens. Every structure, vibration and energy here is from DFT or beyond. ", "energies": "Final energies are single points by PySCF, in the def2-TZVPD basis with density fitting, in SMD's continuum of water at 25 °C, with SMD18's radii for Br and I and at least 2 Å for each metal. Elements past Kr have def2's scalar-relativistic core potentials, and there is no other relativity, no spin–orbit coupling and no counterpoise correction. The second continuum is C-PCM, with 1.2 times the van der Waals radii (1.32 Å for H, and at least 2.4 Å for metals) and no surface tensions. The values in a vacuum are on the same structures. There most ions with two or more negative charges don't bind their last electrons, which only the basis holds in. CCSD(T) is a composite estimate of its basis limit in a vacuum, with ωB97M-V's solvation energy added: Hartree–Fock in quadruple zeta, MP2's correlation extrapolated from triple and quadruple zeta (both by PySCF), and Psi4's DLPNO-CCSD(T) less its local MP2 in triple zeta, with its normal cut-offs, but for a tight one on pairs and looser ones on triples. The bases are jun-cc-pV(n+d)Z for H, B to F and Al to Cl, cc-pwCVnZ for the d block, and aug-cc-pwCVnZ less its highest diffuse shell for the heavier p block, with core potentials from Cu on. The d block's outer cores and the heavier p block's d shells are correlated, and other cores are frozen. On 14 small reactions of ours, the local approximation was 0.014 eV (0.6% of their mean size) from canonical CCSD(T) on average, and at most 0.04 eV (3%), and bound every complex a little too weakly.", "charges_and_bond_orders": "Charges, Wiberg's bond orders (both in intrinsic atomic orbitals) and frontier levels are ωB97M-V's in SMD. Atoms are numbered by their lines in that point's own structure, and angles are in degrees.", "free_energies": "A free energy adds to each method's energy the zero-point and thermal terms of a rigid rotor and harmonic oscillator, with Grimme's free-rotor entropy for soft modes, at 1 mol/L. Each state is the lowest arrangement that was found for it, with no symmetry number or entropy of conformers, so values are for one bond. Changes of conformer and of hydrogen bonds, the moves of protons away from an intermediate's centre or within the reactants' and products' complexes, and a metal's uptake of water are all taken to be fast.", "barriers_and_rates": "The barrier is the largest rise in free energy along the path, from the separate reactants, their complex, or any intermediate that is reached before that rise's top. B3LYP-D4, with estimated thermal terms, judges which minima off the path are so reached. But where such a minimum seemed deep enough to raise the barrier, and its way in lay within about 30 kJ/mol of that top, ωB97M-V at 25 °C settles it for all methods. Every method's barrier is along the path that is lowest by ωB97M-V, which needn't be its own lowest. Rates are Eyring's, with no tunnelling or recrossing. The continuum is that of pure water at 25 °C at every temperature, which is a rough stand-in for a hot or concentrated bath, and its own entropy is counted in the energy. Bringing molecules together costs a gas's entropy here, so a barrier from the separate reactants probably grows too fast with temperature, by roughly 15 kJ/mol in 100 K, and these rates give no reliable activation energy."}, "known_errors": "These calculations missed their check against measurements, in every method. On 31 measured rates of molecules in water, ωB97M-V's barriers are 13 kJ/mol (17%) off on average, which is over a hundredfold in rate. It orders 49 of 53 clearly different pairs of molecules' rates rightly, but its differences are about as far off as the measured ones are large. Against 19 etch rates of Si, Ge and their compounds, each taken as one site's barrier, it's 27 kJ/mol (30%) off, and orders only 16 of 21 clear pairs rightly, so it doesn't predict selectivities. Its 22 activation energies are 30 kJ/mol (51%) too low on average. No molecule tested an oxidation, fluoride's attack on Si, or any bond of Si or Ge but Si–O, and nothing tested HfO₂, ZrO₂, a low-k film or any III–V compound but AlN. For Si–O bonds, ωB97M-V's barriers are 13 kJ/mol (19%) too high on average for four methylsiloxanes with H₃O⁺ and OH⁻, but 30 (30%) too low against six etch rates of silica. Water's own path also runs in such a bath, so a barrier above water's doesn't mean that this etchant slows the step. In our own tests, three new searches in place of the one, with an earlier and less thorough way of following them up, moved 102 barriers by 4 kJ/mol (6%) on average, 13 of them by over 10, and by at most 26. Converging and vibrating the structures again in a triple-zeta basis on every atom moved 21 smaller cases' barriers by 1.2 kJ/mol (1.4%) on average, and by at most 4. The forces leave out the grid's response. Adding it, on a finer grid, moved 34 structures' free energies by 0.3 kJ/mol on average (0.4% of a typical barrier), and by at most 3.", "separate_reactants": {"about": "The zero of every level is the cluster alone at 1 mol/L, and the etchant together with its waters at 1 mol/L, each in the continuum. The etchant's waters are arranged as in a further search, for forms with fewer hydrogen bonds, whose softer vibrations lower the free energy. ", "cluster": {"centre": "Si2", "centre's_charge": 2.16, "centre's_neighbours": [{"atoms": "Si2–O5", "group": "O(Si), which leaves", "length_ang": 1.569, "bond_order": 0.81, "charge": -1.02, "hydrogen_bonds_accepted": 0}, {"atoms": "Si2–F1", "group": "F", "length_ang": 1.585, "bond_order": 0.66, "charge": -0.57, "hydrogen_bonds_accepted": 0, "angle_from_the_leaving_atom": 112}, {"atoms": "Si2–F3", "group": "F", "length_ang": 1.586, "bond_order": 0.66, "charge": -0.57, "hydrogen_bonds_accepted": 0, "angle_from_the_leaving_atom": 112}, {"atoms": "Si2–F4", "group": "F", "length_ang": 1.586, "bond_order": 0.66, "charge": -0.57, "hydrogen_bonds_accepted": 0, "angle_from_the_leaving_atom": 112}], "highest_filled_eV": -11.712, "lowest_empty_eV": 0.612}, "etchant_with_its_waters": {"molecules": "NH₄⁺ + 4 H₂O", "highest_filled_eV": -11.827, "imaginary_modes_counted_as_real_per_cm": ["42i", "26i", "24i"]}}, "mechanism": "associative: the centre takes a new group, and the bond breaks afterwards", "lowest_path_found": [{"point": "the reactants' complex", "molecules": "Si₂H₃OF₃ + NH₄⁺ + 4 H₂O", "free_energy_at_25_C_kJ_per_mol": {"ωB97M-V": 36.7, "PBE0-D3(BJ)": 37.3, "r²SCAN-D4": 27.5, "LC-ωPBE-D3(BJ)": 40.9, "ωB97M-V in C-PCM": 40.8}, "energy_without_thermal_terms_by_ωB97M-V_kJ_per_mol": -45.7, "centre": "Si2", "centre's_charge": 2.12, "centre's_neighbours": [{"atoms": "Si2–O5", "group": "O(Si), which leaves", "length_ang": 1.577, "bond_order": 0.81, "charge": -1.01, "hydrogen_bonds_accepted": 0}, {"atoms": "Si2–F1", "group": "F", "length_ang": 1.591, "bond_order": 0.65, "charge": -0.57, "hydrogen_bonds_accepted": 0, "angle_from_the_leaving_atom": 109}, {"atoms": "Si2–F3", "group": "F", "length_ang": 1.585, "bond_order": 0.66, "charge": -0.56, "hydrogen_bonds_accepted": 0, "angle_from_the_leaving_atom": 114}, {"atoms": "Si2–F4", "group": "F", "length_ang": 1.584, "bond_order": 0.66, "charge": -0.56, "hydrogen_bonds_accepted": 0, "angle_from_the_leaving_atom": 115}]}, {"point": "saddle 1", "what": "Between the two ends of its descents, Si2–O9 forms.", "unstable_mode_per_cm": "40i", "that_mode_mostly_changes": ["Si2–O9"], "free_energy_at_25_C_kJ_per_mol": {"ωB97M-V": 43.8, "PBE0-D3(BJ)": 45.4, "r²SCAN-D4": 36.1, "LC-ωPBE-D3(BJ)": 49.1, "ωB97M-V in C-PCM": 45.1}, "energy_without_thermal_terms_by_ωB97M-V_kJ_per_mol": -39.7, "centre": "Si2", "centre's_charge": 2.1, "centre's_neighbours": [{"atoms": "Si2–O5", "group": "O(Si), which leaves", "length_ang": 1.582, "bond_order": 0.78, "charge": -1.02, "hydrogen_bonds_accepted": 0}, {"atoms": "Si2–F1", "group": "F", "length_ang": 1.59, "bond_order": 0.65, "charge": -0.57, "hydrogen_bonds_accepted": 0, "angle_from_the_leaving_atom": 116}, {"atoms": "Si2–F3", "group": "F", "length_ang": 1.611, "bond_order": 0.62, "charge": -0.59, "hydrogen_bonds_accepted": 0, "angle_from_the_leaving_atom": 106}, {"atoms": "Si2–F4", "group": "F", "length_ang": 1.59, "bond_order": 0.65, "charge": -0.57, "hydrogen_bonds_accepted": 0, "angle_from_the_leaving_atom": 118}, {"atoms": "Si2–O9", "group": "OH₂", "length_ang": 2.512, "bond_order": 0.14, "charge": -0.73, "hydrogen_bonds_accepted": 1, "angle_from_the_leaving_atom": 78}]}, {"point": "intermediate 1", "what": "an adduct", "molecules": "Si₂H₅O₂F₃ + NH₄⁺ + 3 H₂O", "free_energy_at_25_C_kJ_per_mol": {"ωB97M-V": 24.2, "PBE0-D3(BJ)": 20.9, "r²SCAN-D4": 8.9, "LC-ωPBE-D3(BJ)": 21.8, "ωB97M-V in C-PCM": 32.8}, "energy_without_thermal_terms_by_ωB97M-V_kJ_per_mol": -62.5, "centre": "Si2", "centre's_charge": 2.03, "centre's_neighbours": [{"atoms": "Si2–O5", "group": "O(Si), which leaves", "length_ang": 1.66, "bond_order": 0.67, "charge": -1.01, "hydrogen_bonds_accepted": 1}, {"atoms": "Si2–F1", "group": "F", "length_ang": 1.688, "bond_order": 0.52, "charge": -0.63, "hydrogen_bonds_accepted": 0, "angle_from_the_leaving_atom": 93}, {"atoms": "Si2–F3", "group": "F", "length_ang": 1.631, "bond_order": 0.61, "charge": -0.59, "hydrogen_bonds_accepted": 0, "angle_from_the_leaving_atom": 119}, {"atoms": "Si2–F4", "group": "F", "length_ang": 1.678, "bond_order": 0.52, "charge": -0.64, "hydrogen_bonds_accepted": 0, "angle_from_the_leaving_atom": 92}, {"atoms": "Si2–O9", "group": "OH₂", "length_ang": 1.715, "bond_order": 0.58, "charge": -0.73, "hydrogen_bonds_accepted": 0, "angle_from_the_leaving_atom": 120}], "imaginary_modes_counted_as_real_per_cm": ["73i"]}, {"point": "saddle 2", "what": "Between the two ends of its descents, H16 moves from O7 to O11.", "unstable_mode_per_cm": "328i", "that_mode_mostly_changes": ["O7–H16", "O11–H16"], "free_energy_at_25_C_kJ_per_mol": {"ωB97M-V": 28.2, "PBE0-D3(BJ)": 23.3, "r²SCAN-D4": 11.5, "LC-ωPBE-D3(BJ)": 26.4, "ωB97M-V in C-PCM": 42.2}, "energy_without_thermal_terms_by_ωB97M-V_kJ_per_mol": -54.6, "centre": "Si2", "centre's_charge": 2.02, "centre's_neighbours": [{"atoms": "Si2–O5", "group": "O(Si), which leaves", "length_ang": 1.647, "bond_order": 0.7, "charge": -1.03, "hydrogen_bonds_accepted": 0}, {"atoms": "Si2–F1", "group": "F", "length_ang": 1.635, "bond_order": 0.6, "charge": -0.6, "hydrogen_bonds_accepted": 0, "angle_from_the_leaving_atom": 118}, {"atoms": "Si2–F3", "group": "F", "length_ang": 1.729, "bond_order": 0.47, "charge": -0.62, "hydrogen_bonds_accepted": 1, "angle_from_the_leaving_atom": 92}, {"atoms": "Si2–F4", "group": "F", "length_ang": 1.682, "bond_order": 0.52, "charge": -0.65, "hydrogen_bonds_accepted": 0, "angle_from_the_leaving_atom": 92}, {"atoms": "Si2–O7", "group": "OH", "length_ang": 1.691, "bond_order": 0.63, "charge": -0.79, "hydrogen_bonds_accepted": 1, "angle_from_the_leaving_atom": 122}], "other_changing_bonds": [{"atoms": "O7–H16", "length_ang": 1.239, "bond_order": 0.38}, {"atoms": "O11–H16", "length_ang": 1.173, "bond_order": 0.45}], "other_imaginary_modes_counted_as_real_per_cm": ["5i"]}, {"point": "intermediate 2", "what": "an adduct", "molecules": "Si₂H₄O₂F₃⁻ + H₃O⁺ + NH₄⁺ + 2 H₂O", "free_energy_at_25_C_kJ_per_mol": {"ωB97M-V": 26.7, "PBE0-D3(BJ)": 22.7, "r²SCAN-D4": 12.3, "LC-ωPBE-D3(BJ)": 25.3, "ωB97M-V in C-PCM": 44.2}, "energy_without_thermal_terms_by_ωB97M-V_kJ_per_mol": -71.9, "centre": "Si2", "centre's_charge": 2.01, "centre's_neighbours": [{"atoms": "Si2–O5", "group": "O(Si), which leaves", "length_ang": 1.665, "bond_order": 0.66, "charge": -1.02, "hydrogen_bonds_accepted": 1}, {"atoms": "Si2–F1", "group": "F", "length_ang": 1.704, "bond_order": 0.51, "charge": -0.64, "hydrogen_bonds_accepted": 0, "angle_from_the_leaving_atom": 92}, {"atoms": "Si2–F3", "group": "F", "length_ang": 1.634, "bond_order": 0.6, "charge": -0.6, "hydrogen_bonds_accepted": 0, "angle_from_the_leaving_atom": 119}, {"atoms": "Si2–F4", "group": "F", "length_ang": 1.706, "bond_order": 0.49, "charge": -0.62, "hydrogen_bonds_accepted": 1, "angle_from_the_leaving_atom": 90}, {"atoms": "Si2–O9", "group": "OH", "length_ang": 1.682, "bond_order": 0.67, "charge": -0.85, "hydrogen_bonds_accepted": 1, "angle_from_the_leaving_atom": 120}]}, {"point": "saddle 3", "what": "Between the two ends of its descents, H26 moves from O10 to O5.", "unstable_mode_per_cm": "199i", "that_mode_mostly_changes": ["O10–H26", "O5–H26"], "free_energy_at_25_C_kJ_per_mol": {"ωB97M-V": 50.5, "PBE0-D3(BJ)": 46.0, "r²SCAN-D4": 34.6, "LC-ωPBE-D3(BJ)": 48.7, "ωB97M-V in C-PCM": 59.6}, "energy_without_thermal_terms_by_ωB97M-V_kJ_per_mol": -42.0, "centre": "Si2", "centre's_charge": 2.03, "centre's_neighbours": [{"atoms": "Si2–O5", "group": "OH(Si), which leaves", "length_ang": 1.823, "bond_order": 0.45, "charge": -0.89, "hydrogen_bonds_accepted": 0}, {"atoms": "Si2–F1", "group": "F", "length_ang": 1.632, "bond_order": 0.59, "charge": -0.58, "hydrogen_bonds_accepted": 0, "angle_from_the_leaving_atom": 87}, {"atoms": "Si2–F3", "group": "F", "length_ang": 1.671, "bond_order": 0.56, "charge": -0.63, "hydrogen_bonds_accepted": 0, "angle_from_the_leaving_atom": 177}, {"atoms": "Si2–F4", "group": "F", "length_ang": 1.624, "bond_order": 0.61, "charge": -0.59, "hydrogen_bonds_accepted": 0, "angle_from_the_leaving_atom": 88}, {"atoms": "Si2–O11", "group": "OH", "length_ang": 1.664, "bond_order": 0.69, "charge": -0.87, "hydrogen_bonds_accepted": 2, "angle_from_the_leaving_atom": 89}], "other_changing_bonds": [{"atoms": "O5–H26", "length_ang": 1.136, "bond_order": 0.48}, {"atoms": "O10–H26", "length_ang": 1.293, "bond_order": 0.34}]}, {"point": "intermediate 3", "what": "an adduct", "molecules": "Si₂H₅O₂F₃ + NH₄⁺ + 3 H₂O", "free_energy_at_25_C_kJ_per_mol": {"ωB97M-V": 43.7, "PBE0-D3(BJ)": 41.3, "r²SCAN-D4": 29.6, "LC-ωPBE-D3(BJ)": 42.3, "ωB97M-V in C-PCM": 49.5}, "energy_without_thermal_terms_by_ωB97M-V_kJ_per_mol": -43.8, "centre": "Si2", "centre's_charge": 2.03, "centre's_neighbours": [{"atoms": "Si2–O5", "group": "OH(Si), which leaves", "length_ang": 1.882, "bond_order": 0.41, "charge": -0.86, "hydrogen_bonds_accepted": 0}, {"atoms": "Si2–F1", "group": "F", "length_ang": 1.63, "bond_order": 0.59, "charge": -0.58, "hydrogen_bonds_accepted": 0, "angle_from_the_leaving_atom": 85}, {"atoms": "Si2–F3", "group": "F", "length_ang": 1.664, "bond_order": 0.56, "charge": -0.63, "hydrogen_bonds_accepted": 0, "angle_from_the_leaving_atom": 176}, {"atoms": "Si2–F4", "group": "F", "length_ang": 1.623, "bond_order": 0.61, "charge": -0.59, "hydrogen_bonds_accepted": 0, "angle_from_the_leaving_atom": 86}, {"atoms": "Si2–O9", "group": "OH", "length_ang": 1.635, "bond_order": 0.75, "charge": -0.9, "hydrogen_bonds_accepted": 1, "angle_from_the_leaving_atom": 91}]}, {"point": "saddle 4", "what": "Between the two ends of its descents, Si2–O5 breaks.", "unstable_mode_per_cm": "46i", "that_mode_mostly_changes": ["Si2–O5"], "free_energy_at_25_C_kJ_per_mol": {"ωB97M-V": 49.7, "PBE0-D3(BJ)": 50.0, "r²SCAN-D4": 38.9, "LC-ωPBE-D3(BJ)": 56.2, "ωB97M-V in C-PCM": 55.5}, "energy_without_thermal_terms_by_ωB97M-V_kJ_per_mol": -40.4, "centre": "Si2", "centre's_charge": 2.08, "centre's_neighbours": [{"atoms": "Si2–O5", "group": "OH(Si), which leaves", "length_ang": 2.497, "bond_order": 0.14, "charge": -0.89, "hydrogen_bonds_accepted": 0}, {"atoms": "Si2–F1", "group": "F", "length_ang": 1.598, "bond_order": 0.63, "charge": -0.57, "hydrogen_bonds_accepted": 1, "angle_from_the_leaving_atom": 77}, {"atoms": "Si2–F3", "group": "F", "length_ang": 1.611, "bond_order": 0.62, "charge": -0.59, "hydrogen_bonds_accepted": 0, "angle_from_the_leaving_atom": 173}, {"atoms": "Si2–F4", "group": "F", "length_ang": 1.596, "bond_order": 0.64, "charge": -0.57, "hydrogen_bonds_accepted": 0, "angle_from_the_leaving_atom": 75}, {"atoms": "Si2–O9", "group": "OH", "length_ang": 1.589, "bond_order": 0.85, "charge": -0.92, "hydrogen_bonds_accepted": 0, "angle_from_the_leaving_atom": 84}]}, {"point": "the products' complex", "molecules": "SiHOF₃ + SiH₄O + NH₄⁺ + 3 H₂O", "free_energy_at_25_C_kJ_per_mol": {"ωB97M-V": 42.2, "PBE0-D3(BJ)": 35.1, "r²SCAN-D4": 27.5, "LC-ωPBE-D3(BJ)": 44.7, "ωB97M-V in C-PCM": 47.0}, "energy_without_thermal_terms_by_ωB97M-V_kJ_per_mol": -44.3, "centre": "Si2", "centre's_charge": 2.12, "centre's_neighbours": [{"atoms": "Si2–O5", "group": "OH(Si), which leaves", "length_ang": 3.316, "bond_order": 0, "charge": -0.89, "hydrogen_bonds_accepted": 1}, {"atoms": "Si2–F1", "group": "F", "length_ang": 1.589, "bond_order": 0.65, "charge": -0.57, "hydrogen_bonds_accepted": 0}, {"atoms": "Si2–F3", "group": "F", "length_ang": 1.587, "bond_order": 0.66, "charge": -0.56, "hydrogen_bonds_accepted": 0}, {"atoms": "Si2–F4", "group": "F", "length_ang": 1.588, "bond_order": 0.66, "charge": -0.57, "hydrogen_bonds_accepted": 0}, {"atoms": "Si2–O9", "group": "OH", "length_ang": 1.586, "bond_order": 0.85, "charge": -0.92, "hydrogen_bonds_accepted": 1}]}], "barrier": {"at_25_C_kJ_per_mol": {"ωB97M-V": 50.5, "PBE0-D3(BJ)": 50.0, "r²SCAN-D4": 38.9, "LC-ωPBE-D3(BJ)": 56.2, "ωB97M-V in C-PCM": 59.6}, "range_over_the_methods_kJ_per_mol": 20.7, "that_range_as_percent_of_ωB97M-V's_barrier": 41, "by_ωB97M-V_it_runs": "from the separate reactants to saddle 3", "its_parts_by_ωB97M-V_kJ_per_mol": {"energy_in_a_vacuum": 58.0, "the_continuum": -100.0, "zero_point_energy": 18.6, "thermal_enthalpy": -15.3, "minus_T_times_entropy": 89.2}, "the_same_rise_by_the_structures'_B3LYP-D4_kJ_per_mol": 46.6}, "rates": [{"celsius": 25, "barrier_by_ωB97M-V_kJ_per_mol": 50.5, "log10_of_the_rate_per_second_with_1_mol_per_L_of_etchant": {"ωB97M-V": 4.0, "PBE0-D3(BJ)": 4.0, "r²SCAN-D4": 6.0, "LC-ωPBE-D3(BJ)": 2.9, "ωB97M-V in C-PCM": 2.4}, "log10_of_the_dilute_rate_constant_from_the_separate_reactants_by_ωB97M-V_L_per_mol_s": 4.0}, {"celsius": 80, "barrier_by_ωB97M-V_kJ_per_mol": 65.6, "log10_of_the_rate_per_second_with_1_mol_per_L_of_etchant": {"ωB97M-V": 3.2, "PBE0-D3(BJ)": 3.4, "r²SCAN-D4": 5.0, "LC-ωPBE-D3(BJ)": 2.5, "ωB97M-V in C-PCM": 1.8}}], "net_reaction": {"about": "That bond's reaction with the neutral reagent, between separate molecules in the continuum with no explicit water, each at 1 mol/L but for water, which is pure. Against eight measured equilibria, ωB97M-V's net reactions are 28 kJ/mol (109%) too favourable for the four in which HF replaces a borate's OH, and 6 (47%) off on average for the rest.", "smiles": "F[Si](F)(F)O[SiH3] + O >> O[SiH3] + O[Si](F)(F)F", "free_energy_at_25_C_kJ_per_mol": {"ωB97M-V": 1.5, "PBE0-D3(BJ)": 1.7, "r²SCAN-D4": 0.1, "LC-ωPBE-D3(BJ)": 3.7, "CCSD(T)": 4.0, "ωB97M-V in C-PCM": 2.2}, "energy_without_thermal_terms_by_ωB97M-V_kJ_per_mol": 16.2}, "other_saddles_or_held_points": {"about": "These are the structures' own B3LYP-D4 energies, with no thermal terms, above the reactants' complex. None is on the paths above.", "list": [{"between": ["the products' complex", "intermediate 2"], "is_a_saddle": true, "energy_kJ_per_mol": 16.1, "changing_bonds_ang": ["Si–O 2.60"]}, {"between": ["intermediate 2", "an adduct"], "is_a_saddle": true, "energy_kJ_per_mol": 20.0, "changing_bonds_ang": ["Si–O 2.09", "O–H 1.16", "O–H 1.26", "O–H 1.64"]}, {"between": ["the products' complex", "an adduct"], "is_a_saddle": true, "energy_kJ_per_mol": 23.9, "changing_bonds_ang": ["Si–O 3.00", "O–H 1.09", "O–H 1.36"]}]}, "starts_in_the_search": 10157, "series": ["Si–OSiH₃, with OH or F on the centre, in which what changes is the number of F groups on the centre", "Si–OSiH₃, with F or OSiH₃ on the centre, in which what changes is the number of OSiH₃ groups on the centre", "SiF₃ bound to another Si through O, in which what changes is the group that leaves", "Si–OSiH₃, with F or CH₃ on the centre, in which what changes is the number of CH₃ groups on the centre", "SiF₃ bound to SiH₃ through a bridge, in which what changes is the bridge", "SiF₃–OSiH₃ with each etchant"], "structures_ang": {"the separate cluster": ["F -0.840 -1.371 2.127", "Si -1.008 -0.107 1.184", "F -0.867 1.173 2.108", "F -2.503 -0.129 0.655", "O 0.038 -0.112 0.014", "Si 1.081 0.096 -1.262", "H 1.416 1.532 -1.351", "H 0.395 -0.367 -2.486", "H 2.287 -0.714 -0.989"], "the reactants' complex": ["F 0.375 -0.679 -3.552", "Si 0.791 -0.522 -2.025", "F 1.801 -1.712 -1.743", "F -0.542 -0.798 -1.215", "O 1.408 0.912 -1.809", "Si 2.295 2.036 -0.958", "O 1.362 -0.395 0.930", "N -2.096 -1.674 1.242", "O -1.004 0.924 1.391", "O 0.416 -2.948 1.227", "O -1.596 2.293 -0.901", "H 1.481 2.574 0.149", "H 3.531 1.401 -0.456", "H 2.621 3.108 -1.923", "H 2.075 -0.137 1.533", "H 0.867 -2.074 1.109", "H -1.238 1.459 0.592", "H -2.626 -1.798 0.372", "H -1.230 -2.266 1.216", "H -2.686 -1.949 2.034", "H 0.577 0.138 1.203", "H -1.156 1.501 2.155", "H 0.623 -3.451 0.425", "H -1.807 -0.674 1.338", "H -2.020 1.708 -1.549", "H -2.223 3.024 -0.787"], "saddle 1": ["F 2.009 -2.885 -0.302", "Si 0.493 -2.476 -0.551", "F -0.235 -3.909 -0.433", "F 0.213 -2.138 -2.079", "O -0.176 -1.561 0.554", "Si -1.371 -1.064 1.585", "O -2.392 -0.414 -1.450", "N 0.294 2.585 1.017", "O 1.734 -0.315 -0.863", "O 2.128 0.571 1.714", "O -0.330 1.357 -1.447", "H -0.868 -1.266 2.963", "H -1.638 0.368 1.355", "H -2.590 -1.872 1.369", "H -2.371 -0.981 -2.236", "H -3.278 -0.019 -1.456", "H -0.498 2.651 1.665", "H -0.034 2.228 0.090", "H 0.716 3.513 0.906", "H 1.006 1.910 1.390", "H 2.428 -0.326 -1.539", "H 1.061 0.343 -1.173", "H 2.127 0.198 0.801", "H 3.038 0.866 1.870", "H -1.117 0.755 -1.488", "H -0.348 1.880 -2.263"], "intermediate 1": ["F 1.566 2.127 0.915", "Si 1.469 0.630 0.142", "F 3.075 0.669 -0.138", "F 1.336 -0.782 -0.754", "O 0.909 -0.130 1.508", "Si 0.668 0.386 3.072", "O -0.919 0.142 -2.711", "N -0.225 -2.671 0.785", "O 0.372 1.349 -0.964", "O -1.845 -2.140 -1.522", "O -0.470 3.756 -0.933", "H -0.356 1.455 3.121", "H 1.937 0.866 3.664", "H 0.184 -0.800 3.814", "H 0.209 4.381 -1.237", "H -1.263 -0.705 -2.327", "H 0.211 -1.776 1.083", "H -0.840 -2.498 -0.040", "H 0.513 -3.334 0.523", "H -0.776 -3.069 1.553", "H 0.066 2.329 -0.905", "H -0.145 0.813 -1.720", "H -2.786 -2.047 -1.296", "H -1.811 -2.901 -2.125", "H -0.714 4.066 -0.045", "H -0.366 -0.116 -3.465"], "saddle 2": ["F 2.000 -1.832 2.257", "Si 0.778 -1.578 1.202", "F 0.401 -0.129 2.066", "F 1.254 -2.922 0.310", "O -0.691 -2.239 1.544", "Si -2.041 -1.859 2.410", "O 1.027 -0.640 -0.183", "N -1.068 2.139 1.339", "O 0.621 1.129 -3.433", "O 0.789 1.950 -0.762", "O 1.343 -1.238 -2.494", "H -2.667 -0.616 1.896", "H -2.991 -2.985 2.255", "H -1.715 -1.685 3.847", "H 0.932 0.353 -0.207", "H 1.195 -1.025 -1.349", "H -0.653 1.324 1.823", "H 0.709 1.797 -1.732", "H -1.008 2.974 1.932", "H -2.052 1.946 1.120", "H 1.230 1.540 -4.069", "H -0.255 1.177 -3.851", "H -0.523 2.274 0.461", "H 1.593 2.480 -0.644", "H 0.733 -1.942 -2.777", "H 1.058 -0.394 -2.960"], "intermediate 2": ["F 0.593 2.995 1.313", "Si 1.221 1.579 0.602", "F 2.732 2.079 0.975", "F 1.893 0.200 -0.143", "O 0.414 0.603 1.683", "Si -0.564 0.936 2.986", "O -0.510 0.198 -2.422", "N -0.039 -1.999 0.570", "O 0.517 1.981 -0.872", "O -2.285 -1.047 -0.966", "O 1.526 -1.346 -2.374", "H 0.177 1.692 4.021", "H -0.970 -0.383 3.525", "H -1.769 1.688 2.569", "H 1.924 -0.870 -1.616", "H -1.240 -0.266 -1.893", "H 0.289 -1.122 1.021", "H 0.684 -2.352 -0.066", "H -0.241 -2.708 1.282", "H -0.901 -1.783 0.029", "H 0.012 2.809 -0.865", "H -0.138 0.944 -1.829", "H -2.874 -1.651 -1.447", "H -2.871 -0.459 -0.462", "H 2.152 -1.246 -3.108", "H 0.268 -0.470 -2.513"], "saddle 3": ["F 1.330 -2.641 -1.746", "Si 1.665 -1.538 -0.591", "F 2.748 -2.586 0.128", "F 2.829 -0.439 -0.862", "O 0.501 -0.432 -1.456", "Si -0.593 -0.820 -2.690", "O -1.576 1.913 0.856", "N 0.549 0.999 2.501", "O -2.020 -0.732 0.617", "O 0.522 1.889 -0.740", "O 0.722 -1.399 0.773", "H -1.404 -1.983 -2.284", "H -1.429 0.390 -2.839", "H 0.147 -1.096 -3.938", "H -2.346 2.501 0.824", "H -1.910 0.981 0.758", "H 1.388 1.590 2.498", "H 0.347 0.699 3.462", "H 0.702 0.168 1.900", "H -0.259 1.528 2.114", "H -1.091 -1.035 0.712", "H -2.501 -1.155 1.345", "H 0.490 2.495 -1.498", "H -0.316 2.033 -0.210", "H 0.986 -1.985 1.501", "H 0.518 0.657 -1.134"], "intermediate 3": ["F -2.905 0.647 0.360", "Si -1.840 -0.055 -0.656", "F -2.684 0.467 -1.992", "F -2.072 -1.613 -1.044", "O -1.011 -0.694 0.908", "Si -1.131 -0.102 2.492", "O 1.715 1.034 0.340", "N -0.389 2.005 -3.539", "O -0.472 0.717 -1.109", "O 2.823 -1.229 1.542", "O 0.674 -2.462 0.474", "H -0.022 -0.744 3.227", "H -2.437 -0.487 3.063", "H -0.975 1.366 2.459", "H 0.331 0.764 -0.515", "H 1.591 1.705 1.029", "H 0.462 -3.300 0.915", "H -0.519 1.307 -4.281", "H -1.155 2.687 -3.585", "H 0.504 2.490 -3.687", "H -0.392 1.528 -2.599", "H 2.118 0.263 0.800", "H 3.724 -1.463 1.265", "H 2.848 -1.221 2.513", "H -0.303 -1.474 0.736", "H 1.518 -2.137 0.883"], "saddle 4": ["F 1.060 -2.162 0.059", "Si 0.872 -1.567 1.531", "F 0.401 -2.888 2.324", "F 2.278 -1.306 2.240", "O 1.871 0.346 0.275", "Si 2.746 1.536 1.036", "O -0.862 -1.473 -2.083", "N -2.908 -0.545 -0.343", "O -0.320 -0.551 1.798", "O 0.296 0.990 -1.778", "O -1.143 1.565 0.468", "H 2.140 1.843 2.354", "H 4.135 1.063 1.238", "H 2.745 2.754 0.190", "H -0.238 -2.060 -1.622", "H -1.063 -1.913 -2.924", "H -2.484 0.329 0.027", "H -3.786 -0.334 -0.829", "H -3.096 -1.190 0.432", "H 1.350 0.595 -0.536", "H -0.497 0.305 1.312", "H -2.228 -0.979 -1.008", "H -0.113 0.139 -2.067", "H 0.642 1.425 -2.571", "H -0.648 1.626 -0.381", "H -1.151 2.452 0.858"], "the products' complex": ["F 1.755 -0.204 -1.889", "Si 0.391 -0.833 -2.408", "F -0.389 0.319 -3.172", "F 0.809 -1.900 -3.507", "O -0.308 1.635 -0.307", "Si -0.593 3.071 -1.085", "O 1.049 -2.176 1.125", "N 1.842 0.557 1.135", "O -0.447 -1.562 -1.275", "O -1.986 -0.329 0.381", "O -1.043 -1.280 2.688", "H -0.940 4.140 -0.115", "H -1.701 2.930 -2.060", "H 0.666 3.425 -1.779", "H 1.632 -2.945 1.215", "H 0.618 -2.260 0.252", "H 1.079 1.030 0.597", "H 2.745 0.736 0.683", "H 1.658 -0.469 1.161", "H 1.870 0.926 2.091", "H -1.107 -1.098 -0.653", "H -1.766 -0.680 1.291", "H -2.948 -0.374 0.273", "H -1.057 1.058 -0.011", "H -0.273 -1.727 2.266", "H -1.555 -1.990 3.104"]}, "run_times": ["search by a learned potential (OrbMol-v2) plus a model of solvation (26 atoms): 617 s on 32 vCPUs (AMD EPYC).", "convergence of saddles, with the descents to their ends, by B3LYP-D4 in C-PCM water, in PySCF, 7 runs (26 atoms): 472 to 943 s each on 8 vCPUs (AMD EPYC, Intel Xeon).", "relaxation of the lowest candidates by B3LYP-D4 in C-PCM water, in PySCF, 8 runs (26 atoms): 37 to 508 s each on 8 vCPUs (AMD EPYC, Intel Xeon).", "vibrations by B3LYP-D4 in C-PCM water, in PySCF, 10 runs (26 atoms): 584 to 1,020 s each on 16 vCPUs (AMD EPYC, Intel Xeon).", "def2-TZVPD single points in PySCF, in four functionals in SMD water, and in ωB97M-V also in C-PCM and a vacuum, 17 runs (3 to 26 atoms): 18 to 982 s each on 4 vCPUs (AMD EPYC).", "search by a learned potential (OrbMol-v2) plus a model of solvation, 4 runs (3 to 9 atoms): 10 to 175 s each on 4 vCPUs (AMD EPYC).", "relaxation of the lowest candidates by B3LYP-D4 in C-PCM water, in PySCF, 5 runs (3 to 17 atoms): 16 to 159 s each on 4 vCPUs (AMD EPYC).", "vibrations by B3LYP-D4 in C-PCM water, in PySCF, 5 runs (3 to 17 atoms): 7 to 412 s each on 4 vCPUs (AMD EPYC).", "search by a learned potential (OrbMol-v2) plus a model of solvation (17 atoms): 461 s on 16 vCPUs (Intel Xeon)."]}